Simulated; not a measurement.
{"reaction": "Cr(CO)5(PH3) → Cr(CO)5 + PH3", "what": "Loss of PH3 from pentacarbonyl(phosphine)chromium as a neutral molecule, in the gas", "ligands": {"CO": "carbonyl", "PH3": "phosphine"}, "about": "Each species is calculated as one uncharged molecule in vacuum, in its lowest form found, whatever its form in a real solid, liquid or vapour. Molecules are chosen to fill series, and some have never been made.", "series": ["Loss of PH3 from M(CO)5(PH3) as a neutral molecule, in the gas", "Loss of L from Cr(CO)5L as a neutral molecule, in the gas"], "method": {"program": "Our DFT code, in Gaussian basis sets, with all electrons and scalar relativity (X2C).", "structures": "Shapes, conformers and spins were searched with the learned potential OrbMol-v2. The lowest few of each spin were then relaxed in PBE0-D3(BJ), which also gave the harmonic vibrations. That used x2c-TZVPPall on C and H, and the energies' basis on other atoms.", "energies": "Single points on those structures, each with a search for lower electronic states, in x2c-TZVPPall (quadruple zeta from K on) with added diffuse functions, and with no counterpoise correction. Open shells are unrestricted, and so is a singlet where that lowers it. Each species has the spin that is lowest in ωB97M-V, which is the main method. ωB97M(2) is a double hybrid. Its second-order term can fail badly for a partly filled d shell, above all in the first row.", "CCSD(T)": "On restricted Hartree–Fock orbitals, in x2c-TZVPPall, plus MP2's change on going to x2c-QZVPPall with added diffuse functions. Hf to Hg instead have cc-pwCVTZ-PP and cc-pwCVQZ-PP, with core potentials. The valence is correlated, with any shells just under it, and the rest is frozen. It isn't extrapolated to a complete basis.", "ωB97M-V in PySCF": "A repeat in a second code, PySCF, on the same structures, in def2-TZVPPD, which has core potentials beyond Kr and otherwise no relativity.", "thermal_terms": "An ideal gas at 1 bar, of rigid rotors with PBE0-D3(BJ)'s unscaled harmonic vibrations. The entropy of modes under about 100 cm⁻¹ is damped by Grimme's formula. Only one conformer counts, so entropies and free energies of floppy molecules are rough. All the methods share these terms, and the spin–orbit shift.", "charges_and_bond_orders": "Intrinsic charges and spin populations come from our DFT code's own form of intrinsic atomic orbitals, and bond orders are Wiberg–Mayer indices in similar orbitals.", "spin_orbit_coupling": "Only degenerate radicals' first-order lowering is counted, from their PBE0 orbitals, or for a free atom from our DFT code's built-in PBE atom."}, "check_against_measurements": "On 25 measured binding enthalpies of neutral ligands (mostly CO on transition metals, and amines and ethers on group 13), ωB97M-V is off by a mean of 13 kJ/mol (12%), and misses the marks that were set beforehand. Its changes between like molecules are 52% off, and 23 of the 27 clear ones have the right sign. The other methods' mean errors are PBE0-D3(BJ) 14% (a miss), r²SCAN-D4 17% (a miss), ωB97M(2) 27% (a miss), CCSD(T) 9.9% on 18. CCSD(T)'s leaves out 2 cases with a free Cu atom or opposed spins, withheld by a rule made after this check showed that such values can be far off.", "check_of_the_search": "Of 139 random reactions that were searched again, with 2.5 times the effort and other random starts, 0 of 263 species and 2 of 32 saddles came out over 4 kJ/mol lower. The largest fall in a barrier was 41 kJ/mol (13%). The reaction enthalpies moved by a mean of 0.1 kJ/mol (0.04%). That leaves out 1 whose repeat hadn't ended.", "doubts": ["Some of these results are doubtful; see the notes after them."], "products_less_reactants": {"enthalpy_at_298_K_kJ_per_mol": {"ωB97M-V": 138.7, "PBE0-D3(BJ)": 155.9, "r²SCAN-D4": 149.9, "ωB97M(2)": 169.7, "CCSD(T)": 155.8, "ωB97M-V in PySCF": 136.5}, "agreement": "The 6 values agree on its sign. They span 33 kJ/mol, or 24% of ωB97M-V's.", "its_parts_kJ_per_mol": {"ωB97M-V electronic energy": 148.6, "spin–orbit shift": 0.0, "PBE0-D3(BJ) zero-point energy": -12.1, "heating to 298 K": 2.2}, "PBE0-D3(BJ)_entropy_at_298_K_J_per_mol_K": 149, "ωB97M-V_Gibbs_energy_at_1_bar_kJ_per_mol": {"298 K": 94, "500 K": 63, "700 K": 31}, "D3(BJ)_dispersion's_part_of_PBE0's_value_kJ_per_mol": 18.6}, "the_broken_bond_in_PBE0-D3(BJ)": {"ligand": "PH3", "distances_Å": {"Cr–P": 2.313}, "bond_order": 0.47, "relaxed_force_constant_N_per_m": 141, "ligand's_intrinsic_charge_e": 0.24, "ligand's_Bader_charge_e": 0.12, "electronic_energy_to_part_the_unrelaxed_fragments_kJ_per_mol": 171, "their_relaxation_afterwards_kJ_per_mol": {"the rest": -3, "the ligand": -3}}, "ceilings_on_the_rate": {"method": "A rough ceiling, as no path was searched: the equilibrium constant, times the rate at which the two products would rejoin if every collision of hard spheres 5 Å across did so, and at most kT/h. A barrier to rejoining, a change of spin or the need to line up makes the real rate lower, perhaps by powers of ten. It's the forward rate alone, in the high-pressure limit, so a small molecule at a reactor's pressure can be far slower, and a surface far faster. The rates aren't checked against measurements, and an error of 10 kJ/mol changes one 8-fold at 300 °C. The methods share their entropies, whose error can be tenfold too, and isn't in the spread.", "200 °C": {"log10_of_the_rate_per_s": {"ωB97M-V": 2.5, "PBE0-D3(BJ)": 0.6, "r²SCAN-D4": 1.2, "ωB97M(2)": -1.0, "CCSD(T)": 0.6}, "spread_across_methods_in_powers_of_ten": 3.4, "in_ωB97M-V": {"set_by": "the products' parting", "ΔH_kJ_per_mol": 137, "log10_of_the_prefactor_of_exp(−ΔH/RT)_per_s": 17.6}}, "300 °C": {"log10_of_the_rate_per_s": {"ωB97M-V": 5.2, "PBE0-D3(BJ)": 3.6, "r²SCAN-D4": 4.1, "ωB97M(2)": 2.3, "CCSD(T)": 3.6}, "spread_across_methods_in_powers_of_ten": 2.8, "in_ωB97M-V": {"set_by": "the products' parting", "ΔH_kJ_per_mol": 136, "log10_of_the_prefactor_of_exp(−ΔH/RT)_per_s": 17.5}}, "400 °C": {"log10_of_the_rate_per_s": {"ωB97M-V": 7.0, "PBE0-D3(BJ)": 5.7, "r²SCAN-D4": 6.1, "ωB97M(2)": 4.6, "CCSD(T)": 5.7}, "spread_across_methods_in_powers_of_ten": 2.4, "in_ωB97M-V": {"set_by": "the products' parting", "ΔH_kJ_per_mol": 135, "log10_of_the_prefactor_of_exp(−ΔH/RT)_per_s": 17.5}}}, "species": [{"species": "Cr(CO)5(PH3)", "name": "pentacarbonyl(phosphine)chromium", "formula": "C5H3CrO5P", "spin": "singlet", "spins_tried": ["singlet", "triplet", "quintet"], "starts_relaxed": {"by the learned potential": 26, "by DFT, until clearly higher": 3}, "in_PBE0-D3(BJ)": {"bonds_to_the_centre": [{"ligand": "CO", "count": 4, "distances_Å": {"Cr–C": 1.881}, "bond_order": 0.8, "relaxed_force_constant_N_per_m": 250, "ligand's_intrinsic_charge_e": -0.1}, {"ligand": "CO", "count": 1, "distances_Å": {"Cr–C": 1.856}, "bond_order": 0.88, "relaxed_force_constant_N_per_m": 277, "ligand's_intrinsic_charge_e": -0.08}, {"ligand": "PH3", "count": 1, "distances_Å": {"Cr–P": 2.313}, "bond_order": 0.47, "relaxed_force_constant_N_per_m": 141, "ligand's_intrinsic_charge_e": 0.24}], "angles_degrees": {"C–Cr–C": [90, 91, 179], "C–Cr–P": [89, 90, 179]}, "centre's_charge_e": {"intrinsic": 0.25, "Bader": 1.08}, "dipole_moment_D": 3.67, "highest_filled_level_eV": -6.87, "orbital_gap_eV": 5.49, "zero_point_energy_kJ_per_mol": 187.4, "entropy_at_298_K_J_per_mol_K": 492, "strongest_harmonic_infrared_bands_[cm⁻¹,km/mol]": [[713, 377], [726, 181], [2070, 3877], [2079, 872], [2175, 183]], "atoms_Å": "Cr 0.000 0.000 0.000; C -1.665 0.043 0.874; O -2.672 0.066 1.409; C -0.754 0.773 -1.509; O -1.216 1.249 -2.438; C -0.392 -1.715 -0.665; O -0.629 -2.754 -1.071; C 1.677 -0.055 -0.850; O 2.690 -0.086 -1.372; C 0.406 1.703 0.688; O 0.653 2.736 1.103; P 0.962 -0.965 1.868; H 1.595 -2.223 1.758; H 2.010 -0.299 2.540; H 0.180 -1.259 3.007"}}, {"species": "Cr(CO)5", "name": "pentacarbonylchromium", "formula": "C5CrO5", "spin": "singlet", "spins_tried": ["singlet", "triplet", "quintet"], "starts_relaxed": {"by the learned potential": 40, "by DFT, until clearly higher": 3}, "in_PBE0-D3(BJ)": {"bonds_to_the_centre": [{"ligand": "CO", "count": 4, "distances_Å": {"Cr–C": 1.893}, "bond_order": 0.79, "relaxed_force_constant_N_per_m": 225, "ligand's_intrinsic_charge_e": -0.07}, {"ligand": "CO", "count": 1, "distances_Å": {"Cr–C": 1.82}, "bond_order": 1.06, "relaxed_force_constant_N_per_m": 303, "ligand's_intrinsic_charge_e": -0.09}], "angles_degrees": {"C–Cr–C": [90, 179]}, "centre's_charge_e": {"intrinsic": 0.38, "Bader": 1.15}, "dipole_moment_D": 2.3, "highest_filled_level_eV": -7.08, "orbital_gap_eV": 3.7, "zero_point_energy_kJ_per_mol": 112.5, "entropy_at_298_K_J_per_mol_K": 430, "strongest_harmonic_infrared_bands_[cm⁻¹,km/mol]": [[463, 109], [682, 174], [701, 89], [2059, 860], [2081, 4323]], "atoms_Å": "Cr 0.000 0.000 0.000; C 1.654 0.601 -0.699; O 2.616 0.977 -1.177; C -0.803 0.420 -1.579; O -1.307 0.685 -2.572; C -1.668 -0.594 0.671; O -2.698 -0.934 1.015; C -0.367 1.746 0.633; O -0.617 2.809 0.955; C 0.353 -1.739 -0.661; O 0.535 -2.766 -1.116"}}, {"species": "PH3", "name": "phosphine", "formula": "H3P", "smiles": "P", "spin": "singlet"}], "notes_on_the_results": {"doubts": ["Our DFT code warned of Cr(CO)5(PH3) in CCSD(T) (failed full ci check), so that method's value is less sure."]}, "run_times": ["search over shapes, conformers and spins, with the learned potential OrbMol-v2, 3 runs (4 to 15 atoms): 8 to 111 s each on 4 vCPUs (AMD EPYC).", "PBE0-D3(BJ) relaxations and vibrations, in our DFT code, 2 runs (11 to 15 atoms): 739 to 1,315 s each on 8 vCPUs (AMD EPYC).", "single points in four functionals, with PBE0's charges and bond orders, in our DFT code, 2 runs (11 to 15 atoms): 138 to 358 s each on 8 vCPUs (AMD EPYC).", "PBE0-D3(BJ) relaxations and vibrations, in our DFT code (4 atoms): 8 s on 4 vCPUs (AMD EPYC).", "single points in four functionals, with PBE0's charges and bond orders, in our DFT code (4 atoms): 8 s on 4 vCPUs (AMD EPYC).", "CCSD(T) in a triple-zeta basis, and MP2 in a quadruple-zeta one, in our DFT code (15 atoms): 738 s on 32 vCPUs (Intel Xeon).", "CCSD(T) in a triple-zeta basis, and MP2 in a quadruple-zeta one, in our DFT code (11 atoms): 528 s on 16 vCPUs (AMD EPYC).", "CCSD(T) in a triple-zeta basis, and MP2 in a quadruple-zeta one, in our DFT code (4 atoms): 4 s on 4 vCPUs (AMD EPYC).", "PBE0-D3(BJ) single points of the two unrelaxed fragments, in our DFT code (11 atoms): 50 s on 4 vCPUs (AMD EPYC)."]}